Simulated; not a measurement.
{"formula": "Cu5Sn", "space_group": "C2", "property": "relaxed structure and formation energy", "method": {"name": "r²SCAN", "program": "dft", "known_error": "On alloys and other crystals with few anions or none in our tests, it missed measured formation enthalpies by 0.05 eV per atom and volumes by 1.5% on average. Its competing phases and elements may have used any of our builds. Put on one zero, their energies agreed within 0.13 meV per atom in nine of ten, but about one magnetic run in fifty ended in another state."}, "notes": ["A learned potential took the relaxation's first steps, and DFT finished it. No distortion of lower symmetry was looked for, except any that an order of spins or orbitals brings, so the crystal may be unstable against one.", "The values with spin–orbit coupling rest on a further run, with no atom moved. All the others leave it out.", "The hull is built from a list of measured and predicted phases of these elements, in the same method. Most of those were relaxed by a learned potential and then loosely by DFT, which in a few left the potential's cell as it was.", "In our tests the cohesive energies of 22 transition metals missed by 0.4 eV per atom on average, and a compound carries its elements' errors in proportion.", "The states at the Fermi level are averaged over about 0.1 eV.", "A label such as Cu1 counts that element's sites, in the structure's order.", "The formation energy is relative to fcc Cu and grey Sn.", "r²SCAN puts grey tin, the reference for Sn, about 0.1 eV per atom too far below white tin, the metal (against the real difference in Mehl et al., arXiv:2010.07168). So a metal's formation energy can be about 0.1 eV too high for each Sn atom, as our fit to measured intermetallics also finds, with a wide scatter. That changes its energy above the hull only where elemental Sn is a competing phase."], "values": {"formation_energy_eV_per_atom": 0.051, "energy_above_hull_meV_per_atom": 51, "cohesive_energy_eV_per_atom": 3.74, "band_gap_eV": 0.0, "states_at_fermi_level_per_eV_per_atom": 0.28, "unenhanced_sommerfeld_coefficient_mJ_per_K2_per_mol_of_atoms": 0.67, "density_g_per_cm3": 9.2, "volume_Å3_per_atom": 13.14, "magnetic_order": "none", "formation_energy_with_spin_orbit_eV_per_atom": 0.052, "band_gap_with_spin_orbit_eV": 0.0, "states_at_fermi_level_with_spin_orbit_per_eV_per_atom": 0.28, "dimensions_of_bonding": 3, "is_polar": false, "nearest_neighbours_Å": {"Cu–Cu": 2.56, "Cu–Sn": 2.65}, "neighbours": {"Cu1": "10 Cu at 2.56 to 2.72 Å and 2 Sn at 2.65 Å [anticuboctahedron]", "Cu2": "10 Cu at 2.56 to 2.72 Å and 2 Sn at 2.65 and 2.66 Å [anticuboctahedron]", "Cu3": "9 Cu at 2.62 to 2.68 Å and 3 Sn (1 at 2.65 and 2 at 2.66 Å) [anticuboctahedron]", "Sn": "12 Cu (6 at 2.65 and 6 at 2.66 Å) [anticuboctahedron]"}, "lowest_mixture_of_other_formulas": [{"formula": "Cu", "share_of_atoms": 0.833}, {"formula": "Sn", "share_of_atoms": 0.167}], "energy_above_that_mixture_meV_per_atom": 51}, "measured": ["Measured on SnCu5 (phase not stated): band gap 0 eV (metallic, no gap)."], "structure": {"cell": {"a": 8.011, "b": 4.579, "c": 5.065, "beta": 121.97}, "sites": [["Cu", "2a", 0, 0, 0], ["Cu", "4c", 0.1604, 0.5157, -0.0009], ["Cu", "4c", 0.1689, 0.6729, 0.504], ["Sn", "2b", 0, 0.1722, 0.5]], "relaxed_in": "r²SCAN", "before_relaxation": {"source": "a calculated one from the Alexandria database", "space_group": "C2", "cell": {"a": 8.065, "b": 4.684, "c": 5.068, "beta": 121.08}, "sites": [["Cu", "2a", 0, 0, 0], ["Cu", "4c", 0.1613, 0.5198, 0], ["Cu", "4c", 0.1683, 0.6804, 0.5051], ["Sn", "2b", 0, 0.1811, 0.5]]}}, "notes_on_the_results": {"notes": ["The crystal's structure is within 0.1 Å of space group R32.", "Another structure of this formula, one from our own calculations in space group P-62m, lies 9 meV per atom below the crystal. That structure has a formation energy of 0.042 eV per atom and 13.2 Å³ per atom, and is listed with 6 atoms in its primitive cell. On its own mesh of k-points, that structure's gap is zero in r²SCAN.", "No lower state came from starting with parallel spins."]}, "run_times": {"relaxation_and_ground_state": ["The learned potential PET-MAD, first guess at the structure, which DFT may not use (6 atoms): 14 s on 4 vCPUs (AMD EPYC).", "r²SCAN single point, 4 runs (6 atoms): from 22 s (5×5×5 k-mesh, spin-polarised) to 31 s (400 k-points, spin-polarised, light settings) on 4 vCPUs (Intel Xeon), summing to 1.8 min.", "r²SCAN relaxation, 2 runs (6 atoms): 10 s (480 k-points, 8 steps) and 26 s (1,080 k-points, 6 steps) on 16 vCPUs.", "r²SCAN single point with band energies (6 atoms, 560 k-points, bands at 707 k-points): 16 s on 16 vCPUs (AMD EPYC).", "r²SCAN single point with density of states (6 atoms, 288 k-points, 2,304-point k-mesh for the density of states): 17 s on 16 vCPUs (Intel Xeon).", "r²SCAN+SOC single point with density of states (6 atoms, 288 k-points, 2,304-point k-mesh for the density of states): 67 s on 16 vCPUs (AMD EPYC).", "Together these used 44 vCPU-minutes."]}}